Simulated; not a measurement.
{"property": "hyperfine couplings of a paramagnetic defect, as ESR and ENDOR would see them", "host": "Hf₀.₅Zr₀.₅O₂ in hafnia's polar orthorhombic form, with Hf and Zr in alternate (001) planes", "formula": "HfZrO4", "defect": "La on a site of Hf next to N on a site of O", "symbol": "La_Hf–N_O", "charge": 1, "spin_S": "1/2", "lies_on": "site 4 of O's 4 kinds (2 Hf and 2 Zr at a mean 2.19 Å in the crystal)", "method": "Every coupling is calculated by DFT, and not measured, in the plane-wave PAW program VASP 6.6.1 (a patched build), with the tensors as in Szász, Hornos, Marsman and Gali (Phys. Rev. B 88, 075202). Each is under its method's name: the screened hybrid HSE06; DD-PBE0, an unscreened hybrid with a share of 1/ε∞ = 0.205 of exact exchange (with ε∞ from r²SCAN in our DFT code); the meta-GGA r²SCAN; or the GGA PBEsol. With less exact exchange a trapped carrier tends to spread further. The cell has 144 sites, on r²SCAN's lattice from our DFT code, with the Γ point alone, a cutoff of 400 eV and the PAW files Hf_sv, La_GW, N, O and Zr_sv_GW. The starting structure and the spin came from an earlier search over sites, shapes and spins, in r²SCAN and HSE06 in our DFT code. HSE06 relaxed it at that spin, aiming at forces under 0.05 eV/Å. Each method was then made self-consistent at that one structure and spin, from HSE06's orbitals. The contact term includes VASP's perturbative term for the core's polarisation at N and O, which VASP finds with a GGA's potential in every method. It leaves out the frozen core's polarisation at Hf, La and Zr. No quadrupole coupling is given for La and Hf, as the field gradient there depends too much on the PAW file or on spin–orbit coupling. The calculation is scalar-relativistic, with no spin–orbit coupling, and so has no g shift and no orbital term. It has no vibrations either. Nuclear spins, moments and abundances are from EasySpin's table, after Stone (IAEA INDC(NDS)-0658 and 0650).", "lab_check": "For nuclei other than transition-metal guests' own, the method passed its check against 73 measured couplings of 45 centres: HSE06's median error in a coupling's size was 7%, with 65 within 30%. DD-PBE0's was 7%, r²SCAN's 10% and PBEsol's 19%. HSE06's median error in 16 measured quadrupole couplings' sizes was 8%, and 58 of 71 centres had the point group of their source's model. Signs weren't checked, and many of the measured values were read from abstracts or from others' tables. Another 8 measured centres have no finished calculation.", "known_error": "In tests in HSE06 on a few centres, the largest coupling of the atom with the most spin changed by up to 7% in a cell twice as large (5 centres, in SiC, AlN, Si₃N₄ and HfO₂), by up to 3% with a higher cutoff and finer grids (9 centres), and by under 1% when relaxed further (10). In the first two of those tests, weaker couplings changed by up to 11% and 6%. All of those were at the Γ point. For five more centres in smaller cells of InGaZnO₄, In₂O₃ and ZnO, three of them at a mean-value point, the higher cutoff and finer grids changed none by over 4%. In narrower gaps the spin reaches further, and the errors are larger: for Se⁺ in Si, in PBEsol, 512 sites on a mesh changed the nearest Si's coupling by about 20%, and a weaker one by over a factor of two. Each PAW file was tested on a few small radicals or free ions, against all-electron X2C in PySCF in the same functional, with the coupling's operator by our own code. Each isotope below has VASP's error in a for the worst test with s-like spin, and for the worst with pure p or d spin, whose a comes from polarisation alone, where there was such a test. Those errors are percentages of the all-electron HSE06 value, and a positive one lies on the side away from zero. With p or d spin, much of r²SCAN's and PBEsol's difference from HSE06 in a is this error in the core's treatment, so b and the atoms' spins compare the functionals more fairly. The field gradients weren't tested in that way. Quadrupole couplings of B, Zn, Ga, Ge and In may be somewhat off. Searching 61 defects again, with three times the random moves, found a lower state at 7 of their 183 stable charges (4%).", "definitions": "Couplings are for H = S·A·I, with the state's whole spin S, and include the sign of the isotope's magnetic moment. The isotropic part a is the contact term. The axial part b is half of the dipolar principal value of largest size, so an axial tensor has a + 2b along its axis and a − b across it. At g = 2, 28.0 MHz splits a line by 1 mT. Vzz is the electric field gradient's principal value of largest size, and η is |Vxx − Vyy|/|Vzz|. In the methods other than HSE06, b and Vzz are from the principal values whose axes lie nearest to HSE06's. An atom's spin is the net spin, in electrons, of all the space that is nearer to it than to any other atom, so a vacancy's is shared among its neighbours. The parts by angular momentum are those within its PAW sphere, which misses much of a diffuse orbital and can take in some of a neighbour's. Places are in Å from the defect's middle. They and the axes are in the Cartesian frame of the primitive cell below. A small v is a vacancy.", "notes": ["In the search this charge was never the lowest, at any Fermi level in the gap, so it would be seen only out of equilibrium, as after light or irradiation.", "A small a of Zr is rough, and wasn't used in finding the point group. The couplings were calculated with VASP's fine grid doubled. "], "structure_in_HSE06": {"in_words": "One La lies on a 7-fold site of Hf, with 7 O at 2.27 to 2.77 Å and 1 N at 2.64 Å. One N lies between the sites, with 1 O at 1.36 Å, 1 Hf at 2.15 Å, 1 Zr at 2.15 Å and 1 La at 2.64 Å. A 4-fold site of O is empty, 1.91 Å from the La and 1.03 Å from the N. Those two atoms are 2.64 Å apart. Of the host's other atoms, these have drawn together: Zr–O from 3.23 to 2.38 Å.", "atoms_as_element_x_y_z_spin": ["La 0.83 0.99 -0.76 0.00", "N -0.42 -1.01 0.44 0.67", "O -1.03 -2.13 0.88 0.22", "Hf -1.85 -1.39 -1.11 -0.01", "Zr 1.00 -1.57 1.96 -0.01", "O 0.00 2.83 -1.80 0.00", "O 1.60 2.03 1.19 0.00", "O 2.73 2.09 -1.73 0.00", "O 2.09 -0.47 -2.21 0.00", "Zr -2.07 1.08 1.73 0.00", "O -0.76 -0.11 -2.25 0.00", "O 2.37 -0.41 0.50 0.01", "O -0.56 -0.02 2.81 0.04", "O -1.00 2.47 0.70 0.00", "O -2.94 -0.29 0.31 0.02", "O -0.01 -2.45 -1.73 0.03", "O 1.50 -3.12 0.81 0.00"]}, "spin_on_all_atoms_by_element": {"HSE06": {"Hf": 0.0, "La": 0.0, "N": 0.67, "O": 0.34, "Zr": 0.0}, "DD-PBE0": {"Hf": 0.0, "La": 0.0, "N": 0.66, "O": 0.34, "Zr": 0.0}, "r²SCAN": {"Hf": 0.0, "La": 0.0, "N": 0.65, "O": 0.35, "Zr": 0.0}, "PBEsol": {"Hf": 0.0, "La": 0.01, "N": 0.59, "O": 0.4, "Zr": 0.01}}, "isotopes": {"¹⁴N": {"I": "1", "γ/2π_MHz/T": 3.078, "Q_barn": 0.02044, "natural_abundance_percent": 99.632, "tests_on_radicals": {"with s-like spin": {"all_electron_a_in_HSE06_MHz": 127, "VASP's_error_percent": {"HSE06": 2, "r²SCAN": 13, "PBEsol": 5}}, "with pure p spin": {"all_electron_a_in_HSE06_MHz": 26.2, "VASP's_error_percent": {"HSE06": 6, "r²SCAN": 67, "PBEsol": 22}}, "VASP's_error_in_b_in_HSE06_percent": 3}}, "¹³⁹La": {"I": "7/2", "γ/2π_MHz/T": 6.061, "Q_barn": 0.2, "natural_abundance_percent": 99.91, "tests_on_radicals": {"with pure d spin": "none", "with s-like spin": {"all_electron_a_in_HSE06_MHz": 2920, "VASP's_error_percent": {"HSE06": -8, "r²SCAN": -11, "PBEsol": -17}}, "VASP's_error_in_b_in_HSE06_percent": -2}}, "¹⁷O": {"I": "5/2", "γ/2π_MHz/T": -5.774, "Q_barn": -0.0256, "natural_abundance_percent": 0.038, "tests_on_radicals": {"with s-like spin": {"all_electron_a_in_HSE06_MHz": -275, "VASP's_error_percent": {"HSE06": 3, "r²SCAN": 15, "PBEsol": 6}}, "with pure p spin": {"all_electron_a_in_HSE06_MHz": -58.8, "VASP's_error_percent": {"HSE06": 5, "r²SCAN": 69, "PBEsol": 19}}, "VASP's_error_in_b_in_HSE06_percent": 2}}, "¹⁷⁷Hf": {"I": "7/2", "γ/2π_MHz/T": 1.728, "Q_barn": 3.37, "natural_abundance_percent": 18.6, "tests_on_radicals": {"with pure d spin": "none", "with s-like spin": {"all_electron_a_in_HSE06_MHz": 511, "VASP's_error_percent": {"HSE06": 10, "r²SCAN": 10, "PBEsol": 12}}, "VASP's_error_in_b_in_HSE06_percent": -7}}, "⁹¹Zr": {"I": "5/2", "γ/2π_MHz/T": -3.975, "Q_barn": -0.176, "natural_abundance_percent": 11.22, "tests_on_radicals": {"with pure d spin": {"all_electron_a_in_HSE06_MHz": 241, "VASP's_error_percent": {"HSE06": 16, "r²SCAN": 58}}, "with s-like spin": {"all_electron_a_in_HSE06_MHz": -255, "VASP's_error_percent": {"HSE06": -12, "r²SCAN": -9, "PBEsol": -10}}, "VASP's_error_in_b_in_HSE06_percent": 0}}}, "about_the_shells": "No symmetry was imposed on the runs. The approximate point group has those of the crystal's operations that keep the nearby atoms within 0.07 Å (0.2 Å in a flexible network, if its bonds match), and the main spins and their couplings within 15%, in HSE06 or on a mesh if one was run. Spins and tensors are averaged over it, since the supercell and its k-point often have less symmetry than the defect. Where they split like nuclei by more than that, the group found is too low. A shell is the nuclei of one element that lie about as far from the defect's middle and whose principal values match within about 5% of the largest, by symmetry or by chance. Its values are their mean, and its place, neighbours and axis are those of one of them. Only the defect's own atoms, those with the most spin and the most strongly coupled are given, and none that lies nearly as close to the defect's image in the next cell. The values are for one frozen structure, whose spin can be gathered on fewer atoms than ESR finds. A real centre that hops or tunnels between like distortions shows their average, and one on another of the host's sites may differ.", "approximate_point_group": "C1", "shells": [{"nucleus": "¹⁴N", "count": 1, "role": "the defect's own and the one with the most spin in HSE06", "place_Å": "-0.42 -1.01 0.44", "neighbours": "1 O at 1.36 Å, 1 Hf at 2.15 Å, 1 Zr at 2.15 Å and 1 La at 2.64 Å", "spin_on_each_atom": {"HSE06": 0.667, "DD-PBE0": 0.656, "r²SCAN": 0.651, "PBEsol": 0.587}, "spin_in_its_sphere_in_HSE06": {"s": 0.017, "p": 0.448}, "isotropic_a_MHz": {"HSE06": 24.2, "DD-PBE0": 21.9, "r²SCAN": 43.6, "PBEsol": 14.0}, "core's_part_of_a_in_HSE06_MHz": -35.3, "axial_b_MHz": {"HSE06": 35.4, "DD-PBE0": 34.9, "r²SCAN": 35.4, "PBEsol": 30.5}, "principal_values_in_HSE06_MHz": [94.9, -12.4, -10.0], "axis_of_b_in_HSE06": "-0.56 0.55 0.62", "quadrupole_coupling_eQVzz/h_MHz": {"HSE06": -6.23, "DD-PBE0": -6.19, "r²SCAN": -6.21, "PBEsol": -5.73}, "η_in_HSE06": 0.69}, {"nucleus": "¹³⁹La", "count": 1, "role": "the defect's own", "place_Å": "0.83 0.99 -0.76", "from_the_nearest_atom_with_the_most_spin_Å": 2.64, "neighbours": "7 O at 2.27 to 2.77 Å and 1 N at 2.64 Å", "spin_on_each_atom": {"HSE06": 0.003, "DD-PBE0": 0.003, "r²SCAN": 0.003, "PBEsol": 0.005}, "spin_in_its_sphere_in_HSE06": {"d": 0.001, "f": 0.001}, "isotropic_a_MHz": {"HSE06": -9.41, "DD-PBE0": -8.96, "r²SCAN": -11.9, "PBEsol": -6.33}, "axial_b_MHz": {"HSE06": -2.57, "DD-PBE0": -2.51, "r²SCAN": -3.05, "PBEsol": -2.33}, "principal_values_in_HSE06_MHz": [-14.5, -9.35, -4.33]}, {"nucleus": "¹⁷O", "count": 1, "place_Å": "-1.03 -2.13 0.88", "from_the_nearest_atom_with_the_most_spin_Å": 1.36, "neighbours": "1 N at 1.36 Å, 1 Hf at 2.27 Å and 2 Zr at 2.35 to 2.38 Å", "spin_on_each_atom": {"HSE06": 0.221, "DD-PBE0": 0.223, "r²SCAN": 0.216, "PBEsol": 0.228}, "spin_in_its_sphere_in_HSE06": {"s": 0.004, "p": 0.176}, "isotropic_a_MHz": {"HSE06": -24.6, "DD-PBE0": -21.9, "r²SCAN": -35.0, "PBEsol": -10.2}, "core's_part_of_a_in_HSE06_MHz": 32.2, "axial_b_MHz": {"HSE06": -39.5, "DD-PBE0": -39.5, "r²SCAN": -37.6, "PBEsol": -38.1}, "principal_values_in_HSE06_MHz": [-104, 16.6, 13.1], "axis_of_b_in_HSE06": "0.61 -0.51 -0.61", "quadrupole_coupling_eQVzz/h_MHz": {"HSE06": -11.0, "DD-PBE0": -10.9, "r²SCAN": -11.0, "PBEsol": -10.2}, "η_in_HSE06": 0.2}, {"nucleus": "¹⁷O", "count": 1, "place_Å": "-0.56 -0.02 2.81", "from_the_nearest_atom_with_the_most_spin_Å": 2.57, "neighbours": "2 Zr at 2.15 to 2.36 Å and 2 Hf at 2.18 to 2.33 Å", "spin_on_each_atom": {"HSE06": 0.036, "DD-PBE0": 0.038, "r²SCAN": 0.042, "PBEsol": 0.048}, "spin_in_its_sphere_in_HSE06": {"s": 0.002, "p": 0.031}, "isotropic_a_MHz": {"HSE06": -12.9, "DD-PBE0": -12.5, "r²SCAN": -15.0, "PBEsol": -11.2}, "core's_part_of_a_in_HSE06_MHz": 5.11, "axial_b_MHz": {"HSE06": -6.45, "DD-PBE0": -6.6, "r²SCAN": -7.31, "PBEsol": -7.67}, "principal_values_in_HSE06_MHz": [-25.7, -6.44, -6.37], "axis_of_b_in_HSE06": "-0.18 0.23 0.96", "quadrupole_coupling_eQVzz/h_MHz": {"HSE06": -0.81, "DD-PBE0": -0.8, "r²SCAN": -0.8, "PBEsol": -0.68}, "η_in_HSE06": 0.58}, {"nucleus": "¹⁷O", "count": 1, "place_Å": "-0.01 -2.45 -1.73", "from_the_nearest_atom_with_the_most_spin_Å": 2.64, "neighbours": "2 Hf at 2.03 to 2.21 Å and 1 Zr at 2.13 Å", "spin_on_each_atom": {"HSE06": 0.026, "DD-PBE0": 0.028, "r²SCAN": 0.032, "PBEsol": 0.039}, "spin_in_its_sphere_in_HSE06": {"s": 0.001, "p": 0.021}, "isotropic_a_MHz": {"HSE06": -6.03, "DD-PBE0": -5.82, "r²SCAN": -8.07, "PBEsol": -5.06}, "core's_part_of_a_in_HSE06_MHz": 3.53, "axial_b_MHz": {"HSE06": -4.54, "DD-PBE0": -4.68, "r²SCAN": -5.42, "PBEsol": -5.94}, "principal_values_in_HSE06_MHz": [-15.1, -1.6, -1.38], "axis_of_b_in_HSE06": "0.19 0.76 0.62", "quadrupole_coupling_eQVzz/h_MHz": {"HSE06": 1.84, "DD-PBE0": 1.78, "r²SCAN": 1.61, "PBEsol": 1.41}, "η_in_HSE06": 0.33}, {"nucleus": "¹⁷⁷Hf", "count": 1, "place_Å": "-1.85 -1.39 -1.11", "from_the_nearest_atom_with_the_most_spin_Å": 2.15, "neighbours": "6 O at 1.97 to 2.27 Å and 1 N at 2.15 Å", "spin_on_each_atom": {"HSE06": -0.006, "DD-PBE0": -0.006, "r²SCAN": -0.007, "PBEsol": -0.004}, "spin_in_its_sphere_in_HSE06": {"p": -0.001, "d": -0.007}, "isotropic_a_MHz": {"HSE06": -10.4, "DD-PBE0": -10.0, "r²SCAN": -11.6, "PBEsol": -8.74}, "axial_b_MHz": {"HSE06": -0.28, "DD-PBE0": -0.26, "r²SCAN": -0.27, "PBEsol": -0.15}, "principal_values_in_HSE06_MHz": [-11.0, -10.3, -9.99], "axis_of_b_in_HSE06": "0.45 0.80 0.40"}, {"nucleus": "⁹¹Zr", "count": 1, "place_Å": "1.00 -1.57 1.96", "from_the_nearest_atom_with_the_most_spin_Å": 2.15, "neighbours": "7 O at 2.00 to 2.38 Å and 1 N at 2.15 Å", "spin_on_each_atom": {"HSE06": -0.006, "DD-PBE0": -0.005, "r²SCAN": -0.007, "PBEsol": -0.003}, "spin_in_its_sphere_in_HSE06": {"s": -0.002, "d": -0.005}, "isotropic_a_MHz": {"HSE06": 9.73, "DD-PBE0": 9.25, "r²SCAN": 9.93, "PBEsol": 8.45}, "axial_b_MHz": {"HSE06": -0.48, "DD-PBE0": -0.48, "r²SCAN": -0.47, "PBEsol": -0.47}, "principal_values_in_HSE06_MHz": [10.6, 9.84, 8.77], "axis_of_b_in_HSE06": "0.24 0.25 0.94", "quadrupole_coupling_eQVzz/h_MHz": {"HSE06": 50.7, "DD-PBE0": 50.6, "r²SCAN": 50.0, "PBEsol": 49.8}, "η_in_HSE06": 0.78}, {"nucleus": "¹⁷O", "count": 1, "place_Å": "-2.94 -0.29 0.31", "from_the_nearest_atom_with_the_most_spin_Å": 2.63, "neighbours": "2 Hf at 2.11 to 2.25 Å and 2 Zr at 2.16 to 2.38 Å", "spin_on_each_atom": {"HSE06": 0.015, "DD-PBE0": 0.016, "r²SCAN": 0.017, "PBEsol": 0.019}, "spin_in_its_sphere_in_HSE06": {"p": 0.013}, "isotropic_a_MHz": {"HSE06": -2.96, "DD-PBE0": -2.85, "r²SCAN": -3.79, "PBEsol": -2.43}, "core's_part_of_a_in_HSE06_MHz": 2.1, "axial_b_MHz": {"HSE06": -2.88, "DD-PBE0": -2.92, "r²SCAN": -3.16, "PBEsol": -3.13}, "principal_values_in_HSE06_MHz": [-8.72, -0.13, -0.04], "axis_of_b_in_HSE06": "0.99 0.07 -0.09", "quadrupole_coupling_eQVzz/h_MHz": {"HSE06": 1.1, "DD-PBE0": 1.09, "r²SCAN": 1.09, "PBEsol": 1.02}, "η_in_HSE06": 0.88}], "agreement_between_methods": {"about": "Each is against HSE06. The overlap is 1 − Σ|s − s′|/Σ(|s| + |s′|) over all atoms, and is 1 where their spins are the same. The counts and the mean are over the shells above that have a principal value of 5 MHz or more in HSE06, and the mean is of the changes' sizes, in the principal value whose axis lies nearest to that of HSE06's largest. DD-PBE0 has nearly HSE06's share of exact exchange in this host, so their agreement is little test.", "DD-PBE0": {"overlap_of_the_atoms'_spins": 0.99, "shells_with_the_same_sign_of_a": "8 of 8", "same_strongest_shell": true, "mean_change_in_the_largest_principal_value_percent": 2}, "r²SCAN": {"overlap_of_the_atoms'_spins": 0.98, "shells_with_the_same_sign_of_a": "8 of 8", "same_strongest_shell": false, "mean_change_in_the_largest_principal_value_percent": 15}, "PBEsol": {"overlap_of_the_atoms'_spins": 0.92, "shells_with_the_same_sign_of_a": "8 of 8", "same_strongest_shell": true, "mean_change_in_the_largest_principal_value_percent": 14}}, "host_crystal": {"space_group": "Pc", "primitive_cell_Å": ["0.0000 5.0511 0.0000", "-0.0077 0.0000 5.0781", "5.2654 0.0000 -0.0080"], "supercell_matrix": [[-2, 1, -1], [1, -2, -1], [-1, -2, 1]], "nearest_image_Å": 12.5}, "run_times": ["a rough start in PBEsol or PBEsol+U, an HSE06 relaxation, and the couplings in HSE06 and then in the three other methods, in VASP (144 atoms): 18,516 s on 16 vCPUs (AMD EPYC)."]}